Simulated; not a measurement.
{"formula": "Tl2InSbCl6", "space_group": "R3", "property": "relaxed structure and formation energy", "method": {"name": "r²SCAN+rVV10", "program": "our DFT code"}, "notes": ["The values with spin–orbit coupling rest on a further run, with no atom moved. All the others leave it out. In our tests on six compounds, our DFT code and VASP differed by 0.01 eV per atom on average in the coupling's effect on the formation energy.", "The hull is built from a list of measured and predicted phases of these elements, in the same method. Most of those were relaxed by a learned potential and then loosely by DFT, which in a few left the potential's cell as it was.", "Without spin–orbit coupling, which lowers free atoms of Tl, Pb, Bi and Po, the cohesive energy is too high.", "A label such as Tl1 counts that element's sites, in the structure's order.", "The formation energy is relative to hcp Tl, fcc In, rhombohedral Sb and Cl₂ molecules.", "Our list of phases has no other structure of this formula, so none was compared.", "Without spin–orbit coupling, the gap in r²SCAN+rVV10 of a halide of Tl or Pb is typically about 10% too narrow.", "With spin–orbit coupling a gap in r²SCAN+rVV10 is usually too narrow, so it needn't be nearer the real one than the gap without."], "caution": "Some of these results are doubtful; see the notes after them.", "values": {"formation_energy_eV_per_atom": -1.106, "energy_above_hull_meV_per_atom": 141, "cohesive_energy_eV_per_atom": 2.91, "band_gap_eV": 2.36, "gap_is_direct": false, "least_direct_gap_eV": 2.63, "density_g_per_cm3": 4.77, "volume_Å3_per_atom": 29.87, "magnetic_order": "none", "formation_energy_with_spin_orbit_eV_per_atom": -1.064, "band_gap_with_spin_orbit_eV": 2.23, "least_direct_gap_with_spin_orbit_eV": 2.36, "dimensions_of_bonding": 3, "is_polar": true, "nearest_neighbours_Å": {"Sb–Cl": 2.49, "In–Cl": 2.88, "Tl–Cl": 3.18}, "neighbours": {"Tl1": "6 Cl (3 at 3.21 and 3 at 3.26 Å)", "Tl2": "6 Cl (3 at 3.18 and 3 at 3.37 Å) and 1 In at 3.49 Å [3 more Cl at 3.95 Å]", "In": "6 Cl (3 at 2.88 and 3 at 3.12 Å) and 1 Tl at 3.49 Å", "Sb": "6 Cl (3 at 2.49 and 3 at 2.91 Å)", "Cl1": "1 In at 2.88 Å, 1 Sb at 2.91 Å and 2 Tl at 3.18 and 3.21 Å", "Cl2": "1 Sb at 2.49 Å, 1 In at 3.12 Å and 2 Tl at 3.26 and 3.37 Å"}, "lowest_mixture_of_other_formulas": [{"formula": "Tl3InCl6", "space_group": "P4_2/m", "share_of_atoms": 0.667, "formation_energy_eV_per_atom": -1.358, "structure_is_by_analogy": true}, {"formula": "InCl3", "space_group": "C2/m", "share_of_atoms": 0.133, "formation_energy_eV_per_atom": -1.461, "structure_is_by_analogy": true}, {"formula": "SbCl3", "space_group": "Pnma", "share_of_atoms": 0.133, "formation_energy_eV_per_atom": -1.099, "structure_is_from": "the Materials Project"}, {"formula": "Sb", "share_of_atoms": 0.067}], "energy_above_that_mixture_meV_per_atom": 141}, "structure": {"cell": {"a": 8.055, "c": 15.949}, "sites": [["Tl", "3a", 0, 0, 0], ["Tl", "3a", 0, 0, 0.4695], ["In", "3a", 0, 0, 0.2505], ["Sb", "3a", 0, 0, 0.7354], ["Cl", "9b", -0.0289, 0.3798, 0.4746], ["Cl", "9b", 0.101, 0.6904, 0.3071]], "relaxed_in": "r²SCAN+rVV10", "before_relaxation": {"source": "a calculated one from the Alexandria database", "space_group": "R3", "cell": {"a": 7.812, "c": 19.819}, "sites": [["Tl", "3a", 0, 0, 0], ["Tl", "3a", 0, 0, 0.4915], ["In", "3a", 0, 0, 0.2088], ["Sb", "3a", 0, 0, 0.7042], ["Cl", "9b", 0.0104, 0.4086, 0.4441], ["Cl", "9b", 0.0929, 0.7146, 0.2888]]}}, "notes_on_the_results": {"notes": ["DFT reaches this structure both by itself and after a learned potential has taken the relaxation's first steps. No distortion of lower symmetry was looked for, except any that an order of spins or orbitals brings, so the crystal may be unstable against one.", "The crystal's relaxation moved far from the starting structure.", "Through its 6 Cl, Tl1 shares a face with 1 In, edges with 3 Sb, and corners with 6 Tl (Tl–Cl–Tl 107 to 116°) and 3 In. Through its 6 Cl, Tl2 shares a face with 1 Sb, edges with 3 In, and corners with 6 Tl (Tl–Cl–Tl 107 to 116°) and 3 Sb. Through its 6 Cl, In shares a face with 1 Tl, edges with 3 Tl, and corners with 3 Tl and 6 Sb. Through its 6 Cl, Sb shares a face with 1 Tl, edges with 3 Tl, and corners with 3 Tl and 6 In.", "No moments survive from a start with parallel spins.", "The band gap is indirect, from Γ to a point near k = (0.76, −0.58, 0.43). The least direct gap lies at a point near k = (0.01, 0.56, 0.73). Here k is in the reciprocal axes of the conventional cell."], "on_the_method": {"known_error": "On compounds with a large volume per atom in our tests, it missed measured formation enthalpies by 0.06 eV per atom and volumes by 1.7% on average. Its competing phases and elements may have used any of our builds. Put on one zero, their energies agreed within 0.13 meV per atom in nine of ten, but about one magnetic run in fifty ended in another state."}}, "run_times": {"relaxation_and_ground_state": ["The learned potential PET-MAD, first guess at the structure, which DFT may not use (10 atoms): 9 s on 4 vCPUs (AMD EPYC).", "Our DFT code, r²SCAN+rVV10 single point, 3 runs (10 atoms, 3×3×3 k-mesh): from 4 s to 19 s (spin-polarised) on 4 vCPUs (Intel Xeon), summing to 41 s.", "Our DFT code, r²SCAN+rVV10 relaxation, 3 runs (10 atoms): from 13 s (3×3×3 k-mesh, 4 steps) to 27 s (16 k-points, 10 steps) on 4 vCPUs (Intel Xeon), summing to 59 s.", "Our DFT code, r²SCAN+rVV10 relaxation, 2 runs (10 atoms, 2 steps): 5 s (50 k-points) and 8 s (162 k-points) on 16 vCPUs (Intel Xeon).", "Our DFT code, r²SCAN+rVV10 single point with band energies (10 atoms, 50 k-points, bands at 47 k-points): 7 s on 16 vCPUs (Intel Xeon).", "Our DFT code, r²SCAN+rVV10 single point with band energies, 3 runs (10 atoms, 50 k-points): from 10 s (bands at 15 k-points) to 12 s (bands at 30 k-points) on 4 vCPUs (Intel Xeon), summing to 33 s.", "Our DFT code, r²SCAN+rVV10+SOC single point with band energies, 2 runs (10 atoms, 3×3×3 k-mesh): 7 s (with a search for the band edges over many further k-points) and 10 s (bands at 9 k-points) on 16 vCPUs (Intel Xeon).", "Together these used 19 vCPU-minutes."]}}